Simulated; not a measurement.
{"formula": "KSrTaSe4", "space_group": "P2_1/m", "property": "Bader charges", "method": {"name": "r²SCAN+rVV10, with Bader's analysis of the density", "program": "our DFT code", "known_error": "In our tests on over 100 crystals, our DFT code's and VASP's mean charges of an element differed by 0.01 e in the median, and by about 0.3 e at most, in perchlorates, where our DFT code's match a calculation with all the electrons."}, "notes": ["A Bader charge is not an oxidation state: in a salt it's usually smaller, and in an alloy it also counts how the atoms share the space.", "Our own script averages the atoms' charges, and gives any maximum of the density on a bond between two like atoms of a non-metal or metalloid to those atoms.", "The values leave out spin–orbit coupling.", "The remaining notes are on the crystal's structure and ground state.", "The gap in r²SCAN+rVV10 is typically 20 to 30% too narrow, by our tests."], "values": {"mean_charges_e": {"K": 0.84, "Sr": 1.54, "Ta": 1.8, "Se": -1.04}, "mean_basin_volumes_Å3": {"K": 22.1, "Sr": 20.0, "Ta": 15.8, "Se": 39.9}}, "structure": {"cell": {"a": 7.147, "b": 7.132, "c": 8.957, "beta": 107.76}, "sites": [["K", "2e", 0.2288, 0.25, 0.4326], ["Sr", "2e", 0.271, 0.25, 0.9487], ["Ta", "2e", 0.7132, 0.25, 0.8068], ["Se", "2e", 0.9033, 0.25, 0.077], ["Se", "2e", 0.9153, 0.25, 0.6382], ["Se", "4f", 0.4917, 0.5106, 0.757]], "relaxed_in": "r²SCAN+rVV10", "starting_structure": "a calculated one from the Alexandria database"}, "ground_state": {"method": "r²SCAN+rVV10", "program": "our DFT code", "energy_above_hull_meV_per_atom": 0, "magnetic_order": "none"}, "run_times": {"this_property": ["Our DFT code, r²SCAN+rVV10 single point with Bader charges (14 atoms, 96 k-points): 23 s on 16 vCPUs (Intel Xeon)."]}}